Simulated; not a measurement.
{"formula": "CsCl", "space_group": "Pm-3m", "property": "relaxed structure and ground state", "method": {"name": "BLYP", "program": "dft", "in_general": "The crystal is relaxed with density functional theory in a plane-wave PAW code, using BLYP, a GGA functional, with spin. DFT starts from a learned potential's guess (PET-MAD or PET-OMat) where that lies near the starting structure, and from the starting structure too where the guess goes far. A few collinear magnetic orders are tried wherever a moment survives, and the relaxation keeps the starting symmetry unless such an order lowers it. All this is at 0 K, for perfectly ordered crystals, without zero-point energy, spin–orbit coupling, a Hubbard U or long-range dispersion forces."}, "structure": {"cell": {"a": 4.316}, "sites": [["Cs", "1a", 0, 0, 0], ["Cl", "1b", 0.5, 0.5, 0.5]], "relaxed_in": "BLYP", "starting_structure": "a measured one from the Crystallography Open Database", "before_relaxation": {"space_group": "Pm-3m", "cell": {"a": 4.115}, "sites": [["Cs", "1a", 0, 0, 0], ["Cl", "1b", 0.5, 0.5, 0.5]]}}, "values": {"volume_Å3_per_atom": 40.2, "density_g_per_cm3": 3.48, "formation_energy_eV_per_atom": -1.991, "band_gap_eV": 4.72, "least_direct_gap_eV": 4.72, "magnetic_order": "none"}, "measured": ["Measured at an unlisted temperature: a = 4.123 Å (Wyckoff, Crystal Structures, volume 1, 1963; COD 9008789). The relaxed volume is 14.7% larger.", "The calculation began from the structure of COD 9009743 (the Crystallography Open Database).", "That cell is probably in kX units, and so 0.2% too short, which makes its volume 0.6% too small."], "notes_on_the_results": {"notes": ["Relaxed CsCl: space group Pm-3m, 2 atoms in the primitive cell, 40.20 Å³ per atom, 3.48 g/cm³", "Neighbours: Cs has 8 Cl at 3.74 Å [CsCl₈ cube]. Cl has 8 Cs at 3.74 Å.", "Formation energy: −1.991 eV per atom, from bcc Cs (space group Im-3m) and Cl₂ molecules.", "Magnetism: no moments survive from a start with parallel spins.", "Band gap (BLYP): 4.72 eV, direct, at Γ."]}, "run_times": {"this_calculation": ["BLYP single point (2 atoms, 128 k-points, spin-polarised): 2 s on 4 vCPUs (Intel Xeon).", "BLYP relaxation, 2 runs (2 atoms): 5 s (500 k-points, 2 steps) and 8 s (128 k-points, 6 steps) on 4 vCPUs (Intel Xeon).", "BLYP single point with band energies, 2 runs (2 atoms, 108 k-points): 1 s (bands at 12 k-points) and 3 s (bands at 48 k-points) on 4 vCPUs (Intel Xeon).", "Together these used 76 vCPU-seconds."]}}